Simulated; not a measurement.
{"formula": "Si2Se", "space_group": "Cmcm", "property": "lattice thermal conductivity", "of": {"temperature_K": 300}, "method": {"name": "the phonons' Boltzmann equation with three-phonon, four-phonon and isotope scattering but none by electrons, and wave-like tunnelling between branches, on forces from r²SCAN+rVV10", "program": "The DFT code, phono3py 4.13 and FourPhonon 1.3, with our own scripts for the force constants", "known_error": "In our test of r²SCAN+rVV10 near 300 K on 14 crystals of layers or chains, and none of molecules, it was typically a factor of 1.4 from the measured value, and mostly too high. None of those was a metal or a magnet, or held hydrogen."}, "notes": ["The conductivity is a mean over directions, for the perfect lattice as it is at 0 K, whether or not that survives to this temperature.", "The force constants were fitted to the forces in 156 randomly displaced supercells, without the long-range forces of Born charges, which need a gap.", "Across weak bonds the value is the least sure: in three layered crystals, other random supercells moved it by 11 to 24%, and the ratio of the best direction to the worst by up to 37%.", "The strongest bonds set the cubic forces' share, which says little of a loosely held atom.", "The carriers' medians are weighted by the heat that each mode carries, and that of the free path needn't be the product of the other two. These medians follow whichever modes still carry the heat, so more scattering can raise them.", "The carriers' speed along a direction is only its part that way, and the figures that name no direction are of the mean.", "Branches are counted from the lowest at each wavevector.", "The phonons' mesh has 1,938 wavevectors, and a listed mode's share of the heat is that of all its equivalent wavevectors together. The modes nearest Γ also stand for the longer waves that the mesh misses, so their shares, and those of the lowest frequencies, depend on the mesh.", "The grains' walls are taken to scatter every phonon. The values by axis within one grain have the bulk crystal's tunnelling.", "An element's sites are numbered in the order in which the structure lists them.", "The heat capacity and the diffusivity too are the vibrations' alone.", "The supercells' electrons are smeared by 0.2 eV, which weakens any anomaly that comes from the Fermi surface.", "Wavevectors q are in the reciprocal axes of the conventional cell. After ≡ comes the shortest equivalent one."], "caution": "The crystal's structure or ground state is in some doubt; see the notes after the results.", "values": {"conductivity_W_per_m_K": 20, "conductivity_by_axis_W_per_m_K": {"a": 27, "b": 2.0, "c": 32}, "isotopically_pure_conductivity_W_per_m_K": 22, "conductivity_in_100_nm_grains_W_per_m_K": 12, "conductivity_by_axis_within_one_100_nm_grain_W_per_m_K": {"a": 18, "b": 0.84, "c": 17}, "frequency_below_which_heat_is_carried_in_100_nm_grains_cm-1": {"50%": 110, "90%": 235}, "percent_of_heat_by_the_lowest_three_branches_in_100_nm_grains": 34, "lattice_thermal_diffusivity_mm2_per_s": 13, "isochoric_heat_capacity_MJ_per_m3_K": 1.53, "heat_carriers": {"median_free_path_nm": 51, "median_speed_km_per_s": 3.0, "median_lifetime_ps": 16, "percent_of_heat_capacity_that_carries_half_the_heat": 4.8}, "heat_carriers_along_the_best_direction": {"median_speed_km_per_s": 2.9, "median_lifetime_ps": 21, "percent_of_heat_capacity_that_carries_half_the_heat": 2.1}, "heat_carriers_along_the_worst_direction": {"median_speed_km_per_s": 1.5, "median_lifetime_ps": 72, "percent_of_heat_capacity_that_carries_half_the_heat": 0.11}, "frequency_below_which_heat_is_carried_cm-1": {"50%": 87, "90%": 186}, "percent_of_heat_by_frequency_cm-1": {"0 to 50": 31, "50 to 100": 27, "100 to 150": 23, "150 to 200": 10, "200 to 250": 3, "250 to 300": 2, "over 300": 3}, "percent_of_heat_by_branch": {"1": 13, "2": 17, "3": 19, "4": 10, "5": 10, "6": 6, "7 to 18": 25}, "modes_that_carry_the_most_heat": [{"branch": 3, "at": "q = (0, 0, 1/19)", "equivalent_wavevectors": 2, "frequency_cm-1": 33, "speed_km_per_s": 6.5, "lifetime_ps": 260, "percent_of_heat": 3.2}, {"branch": 2, "at": "q = (1/17, 0, 0)", "equivalent_wavevectors": 2, "frequency_cm-1": 13, "speed_km_per_s": 2.6, "lifetime_ps": 1100, "percent_of_heat": 2.2}, {"branch": 1, "at": "q = (0, 0, 1/19)", "equivalent_wavevectors": 2, "frequency_cm-1": 12, "speed_km_per_s": 2.5, "lifetime_ps": 1100, "percent_of_heat": 2.1}, {"branch": 3, "at": "q = (1/17, 0, 1/19)", "equivalent_wavevectors": 4, "frequency_cm-1": 37, "speed_km_per_s": 5.5, "lifetime_ps": 120, "percent_of_heat": 1.8}, {"branch": 3, "at": "q = (1/17, 1/3, 1/19)", "equivalent_wavevectors": 8, "frequency_cm-1": 41, "speed_km_per_s": 5.0, "lifetime_ps": 60, "percent_of_heat": 1.4}, {"branch": 3, "at": "q = (0, 1/3, 1/19)", "equivalent_wavevectors": 4, "frequency_cm-1": 38, "speed_km_per_s": 5.7, "lifetime_ps": 76, "percent_of_heat": 1.3}, {"branch": 2, "at": "q = (1/17, 1/3, 1/19)", "equivalent_wavevectors": 8, "frequency_cm-1": 31, "speed_km_per_s": 3.7, "lifetime_ps": 60, "percent_of_heat": 0.8}, {"branch": 2, "at": "q = (2/17, 0, 1/19)", "equivalent_wavevectors": 4, "frequency_cm-1": 40, "speed_km_per_s": 4.1, "lifetime_ps": 100, "percent_of_heat": 0.7}], "heat_capacity_weighted_anharmonic_linewidth_percent_of_frequency": 0.63, "cubic_forces_at_classical_thermal_displacements_percent_of_harmonic": 15, "four_phonon_percent_of_heat_carrying_phonons_scattering": 13, "tunnelling_percent_of_conductivity": 0}, "structure": {"cell": {"a": 3.909, "b": 19.45, "c": 3.606}, "sites": [["Si", "4c", 0, 0.0371, 0.25], ["Si", "4c", 0, 0.6048, 0.25], ["Se", "4c", 0, 0.3201, 0.25]], "relaxed_in": "r²SCAN+rVV10", "starting_structure": "a calculated one from the Alexandria database"}, "ground_state": {"method": "r²SCAN+rVV10", "program": "dft", "energy_above_hull_meV_per_atom": 53, "magnetic_order": "none"}, "notes_on_the_results": {"notes": ["In r²SCAN+rVV10 the crystal has no gap, or one of under 0.1 eV. Heat that electrons carry, which is most of a good metal's, is left out, and so is their scattering of phonons. In our test, InAs, InSb and black phosphorus, whose calculated gaps are under 0.1 eV, came within 13% of their measured conductivities. Cu, TiC and θ-TaN came within 15% of the lattice's part in published calculations that have that scattering, but W was 4 times as high. Al was about 2 to 3.5 times as high as published even without it. TiN, HfN, TaC and NbC, which were checked for their high values, were 4 to 9 times as high as published lattice parts.", "The conductivity would be 22% higher without four-phonon scattering, and 8% lower in the relaxation-time approximation.", "Our own correction for the longest sound waves, which phono3py's mesh samples poorly, gives 7% of the conductivity.", "By the fitted force constants, the lowest optical mode at Γ is 63 cm⁻¹, moving the atoms mostly along a, with 100% of its kinetic energy on Se; and the lowest mode of the waves that double the cell, at the zone-boundary point q = (1, 0, 0) ≡ (0, 1, 0), is 25 cm⁻¹, moving the atoms mostly along a, with 53% of its kinetic energy on Se and 47% on Si (24% on Si1 and 23% on Si2). Under 40 cm⁻¹ the fit can be off by tens of cm⁻¹, and can hide a weak instability.", "A separate calculation of its harmonic spectrum, by frozen waves, found no imaginary mode at its own wavevectors.", "The remaining notes are on the crystal's structure and ground state.", "The ground state's bands, in r²SCAN+rVV10, touch or overlap only slightly, and that functional can close a real gap."]}, "run_times": {"this_property": ["Drawing of randomly displaced supercells: 1 s on 4 vCPUs (Intel Xeon).", "r²SCAN+rVV10 single point, 160 runs: from 7 s (18 atoms, 45 k-points) to 36 s (30 atoms, 72 k-points) on 16 vCPUs, summing to 41 min.", "phono3py and FourPhonon, phonon Boltzmann transport with three-phonon scattering and randomly sampled four-phonon processes, after a fit of force constants to given forces (6 atoms, 1,938 three-phonon q-points): 7.0 min on 16 vCPUs (AMD EPYC).", "Together these used 13 vCPU-hours."]}}